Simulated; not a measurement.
{"formula": "MgAl4VO8", "space_group": "R3m", "property": "relaxed structure and formation energy", "method": {"name": "r²SCAN+U (U = 1 eV on V)", "program": "dft", "known_error": "On oxides and halides with a U in our tests, it missed measured formation enthalpies by 0.03 eV per atom and volumes by 1% on average. Its competing phases and elements may have used any of our builds. Put on one zero, their energies agreed within 0.13 meV per atom in nine of ten, but about one magnetic run in fifty ended in another state."}, "notes": ["A learned potential took the relaxation's first steps, and DFT finished it. No distortion of lower symmetry was looked for, except any that an order of spins or orbitals brings, so the crystal may be unstable against one.", "The hull is built from a list of measured and predicted phases of these elements, in the same method. Most of those were relaxed by a learned potential and then loosely by DFT, which in a few left the potential's cell as it was.", "The energies of the metals with a U, and of O₂, F₂ and Cl₂, each have a shift that is fitted to measured formation enthalpies.", "A label such as Al1 counts that element's sites, in the structure's order.", "The formation energy is relative to hcp Mg, fcc Al, V's fitted energy and O₂'s fitted energy.", "Our list of phases has no other structure of this formula, so none was compared.", "Its gap is called direct or indirect in the zone of the magnetic cell, which is twice as large as the crystal's primitive cell and folds its bands.", "In our tests on oxides, the gap in r²SCAN with a U missed measured ones by 0.5 eV on average, and was about as often too wide as too narrow.", "r²SCAN+U can choose the wrong magnetic order, or give one to a crystal that really has none."], "caution": "Some of these results are doubtful; see the notes after them.", "structure": {"cell": {"a": 5.707, "c": 14.285}, "sites": [["Mg", "3a", 0, 0, 0], ["Al", "3a", 0, 0, 0.2418], ["Al", "9b", 0.171, 0.829, 0.4548], ["V", "3a", 0, 0, 0.623], ["O", "3a", 0, 0, 0.3754], ["O", "3a", 0, 0, 0.8624], ["O", "9b", 0.1544, 0.8456, 0.7189], ["O", "9b", 0.1708, 0.8292, 0.1948]], "relaxed_in": "r²SCAN+U (U = 1 eV on V)", "before_relaxation": {"source": "a calculated one from the Alexandria database", "space_group": "R3m", "cell": {"a": 5.773, "c": 14.447}, "sites": [["Mg", "3a", 0, 0, 0], ["Al", "3a", 0, 0, 0.2408], ["Al", "9b", 0.1714, 0.8286, 0.4544], ["V", "3a", 0, 0, 0.6225], ["O", "3a", 0, 0, 0.3746], ["O", "3a", 0, 0, 0.8623], ["O", "9b", 0.1546, 0.8454, 0.719], ["O", "9b", 0.1707, 0.8293, 0.1943]]}}, "values": {"formation_energy_eV_per_atom": -3.125, "energy_above_hull_meV_per_atom": 70, "band_gap_eV": 1.47, "gap_is_direct": false, "least_direct_gap_eV": 1.59, "density_g_per_cm3": 3.85, "volume_Å3_per_atom": 9.59, "magnetic_order": "antiferromagnetic", "kind_of_order_is_decided_in_this_method": true, "net_moment_μB_per_formula_unit": 0.0, "dimensions_of_bonding": 3, "is_polar": true, "nearest_neighbours_Å": {"Al–O": 1.82, "Mg–O": 1.92, "V–O": 2.05}, "neighbours": {"Mg": "4 O (3 at 1.92 and 1 at 1.97 Å) [MgO₄ tetrahedron, angles 106 to 113°]", "Al1": "4 O (3 at 1.82 and 1 at 1.91 Å) [AlO₄ tetrahedron]", "Al2": "6 O at 1.85 to 2.04 Å [AlO₆ octahedron, angles 85 to 95°]", "V": "6 O (3 at 2.05 and 3 at 2.10 Å) [VO₆ octahedron, angles 80 to 98°]", "O1": "4 Al (1 at 1.91 and 3 at 2.04 Å)", "O2": "3 Al at 1.92 Å and 1 Mg at 1.97 Å", "O3": "2 Al at 1.85 Å, 1 Mg at 1.92 Å and 1 V at 2.05 Å", "O4": "3 Al (1 at 1.82 and 2 at 1.95 Å) and 1 V at 2.10 Å"}, "shortest_distances_of_other_pairs_Å": {"Al–Al": 2.78, "Al–V": 2.85, "Mg–Al": 3.34, "Mg–V": 3.35}, "lowest_mixture_of_other_formulas": [{"formula": "MgAl2O4", "space_group": "Fd-3m", "share_of_atoms": 0.5, "formation_energy_eV_per_atom": -3.339, "structure_is_from": "the Materials Project"}, {"formula": "Al2O3", "space_group": "R-3c", "share_of_atoms": 0.286, "formation_energy_eV_per_atom": -3.397, "structure_is_from": "the Materials Project"}, {"formula": "AlV2O4", "space_group": "I4_1/amd", "share_of_atoms": 0.2, "formation_energy_eV_per_atom": -2.772, "structure_is_from": "the Materials Project"}, {"formula": "V", "share_of_atoms": 0.014}], "energy_above_that_mixture_meV_per_atom": 70}, "notes_on_the_results": {"notes": ["Through its 4 O, Mg shares corners with 9 Al and 3 V. Through its 4 O, Al1 shares corners with 9 Al (Al–O–Al 124°) and 3 V. Through its 6 O, Al2 shares edges with 4 Al and 2 V, and corners with 3 Mg and 3 Al (Al–O–Al 124°). Through its 6 O, V shares edges with 6 Al, and corners with 3 Mg and 3 Al.", "The lowest calculated mixture of competing phases rests on the fitted energy of V, with which that metal's compounds are usually off by 0.1 eV for each of its atoms, and seldom by over 0.3. Alloys and other metal-rich compounds of V are left out in r²SCAN+U, and one of them might lower the mixture.", "Occupations of the d shells' natural orbitals, out of 1 for each spin, with U = 1 eV on V: V, majority 0.99 × 2, 0.98, 0.17 × 2 and minority 0.14 × 2, 0.04 × 3."]}, "run_times": {"relaxation_and_ground_state": ["The learned potential PET-OMat, first guess at the structure, which DFT may not use (14 atoms): 15 s on 4 vCPUs (AMD EPYC).", "r²SCAN+U single point, 6 runs (spin-polarised): from 10 s (14 atoms, 4×4×4 k-mesh, light settings) to 26 s (14 atoms, 7×7×7 k-mesh) on 4 vCPUs (AMD EPYC), summing to 99 s.", "r²SCAN+U single point, 2 runs (spin-polarised): 11 s (14 atoms, 400 k-points) and 13 s (28 atoms, 200 k-points) on 16 vCPUs (AMD EPYC).", "r²SCAN+U relaxation (14 atoms, 4×4×4 k-mesh, spin-polarised, 5 steps): 21 s on 4 vCPUs (AMD EPYC).", "r²SCAN+U single point (14 atoms, 4×4×4 k-mesh, light settings): 6 s on 4 vCPUs (AMD EPYC).", "r²SCAN+U single point with band energies, 2 runs (28 atoms, 200 k-points, spin-polarised): 25 s (bands at 20 k-points) and 29 s (bands at 46 k-points) on 16 vCPUs (AMD EPYC).", "Together these used 30 vCPU-minutes."]}}